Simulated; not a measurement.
{"property": "formation energy and charge levels of a defect in a 2D semiconductor or insulator", "host": "monolayer WS₂ (2H) under 2% biaxial compression", "formula": "WS2", "defect": "Hf on a site of W", "symbol": "Hf_W", "series": ["Atoms on a site of W, in monolayer WS₂ under 2% biaxial compression, with what is put in changing", "Hf_W in monolayer WS₂, with the biaxial strain changing"], "method": "Plane-wave PAW DFT in our DFT code, on a free-standing monolayer that repeats only in its plane, with no symmetry and no vibrations. r²SCAN+rVV10 made 60 rough relaxations in a cell of 48 sites at one k-point, from different sites, remade bonds, random moves and net spins, and from the lowest neutral shapes among 120 relaxations in a learned potential. The search had no starts from the learned potential PET-MAD. In 3,051 other cases its starts gave a neutral form over 0.1 eV (4% of a typical gap) below the other first starts' in 1.0%, and such a form of another defect in 2.4%. That test covered only neutral states. r²SCAN+rVV10 relaxed the lowest few at each charge in the main cell of 108 sites at Γ, and HSE06, which has no dispersion here, relaxed the lowest few of those, and each charge's shape at the next. r²SCAN+rVV10 also tried HSE06's lowest. rev-vdW-DF2 relaxed only r²SCAN+rVV10's lowest, or failing that HSE06's. Each of these three functionals has its own lattice, which is strained and held. Forces were brought under 0.025 eV/Å. The charges from −2 to +2 were tried. The screened hybrid is a single point on HSE06's structure. It is r²SCAN with a share of exact exchange that follows the sheet's calculated screening, from 7% at short range to 100% at long range. Spin–orbit coupling is only in the values that name it, which are single points with any moment along the normal. Each listed charge's lowest state in the main cell was tested by our DFT code's search for lower electronic states. A charged cell is corrected to a lone defect by our own form of the dielectric-slab correction (after Komsa and others, Phys. Rev. X 4, 031044), with r²SCAN+rVV10's static polarisabilities and the far atoms' potentials.", "lab_check_and_known_error": "This kind missed its lab check for levels, sites and ionisation energies, and passed it for the type of doping. The levels were measured by tunnelling in Mo and W dichalcogenides on substrates, while these sheets are free, and are themselves uncertain by 0.1 to 0.35 eV. With spin–orbit shifts added, HSE06's one-electron levels missed 21 measured depths by 0.30 eV on average (14% of the gap, against a mark of 10%), mostly by being shallower, and ordered 87% of clearly different pairs rightly. Its charge transition levels missed 12 by 0.29 eV (15%), the screened hybrid's by 0.27 (14%), and both ordered only 55% rightly. HSE06 had the measured type of doping in 24 of 26 cases, and the site, shape or spin in 10 of 14, some of them measured on thicker crystals, and two hosts' ionisation energies missed by 3% on average. Before doubtful measurements were set aside those were 25 of 29, 10 of 15 and, for three hosts, 6%. No formation energy was checked against a measurement. In r²SCAN+rVV10, and mostly in Mo and W dichalcogenides, a cell about twice as large moved formation energies and levels by 0.02 eV on average (under 1% of the mean energy or gap), though a shallow carrier's can move by 0.2. In that functional VASP repeated 49 formation energies to 0.02 eV on average (0.7% of their mean size), and 99 levels to under 0.01 eV (0.3% of the gap). In 59 cases from across this kind, a search with three times the starts found an HSE06 state that was over 0.1 eV lower (4% of a typical gap) at 10 of 195 charges, by up to 0.85 eV, though at none in a Mo or W dichalcogenide.", "definitions": "A defect counts as named while its guests stay near their sites and no other atom leaves its own by most of a bond. Other defects of the same atoms, such as swaps, weren't searched in full. Charge transition levels are thermodynamic, between the lowest shapes and spins found at each charge, and include the weakly screened energy of charging a sheet in vacuum. Of the band gaps, only the screened hybrid's and G₀W₀'s have that energy too, so a level just beyond another method's edge (a negative depth) can be inside a free sheet's gap. The screened hybrid's depths can be a few tenths of an eV too large, as its gap is mostly wider than G₀W₀'s and lacks spin–orbit coupling. A substrate or a dielectric would narrow the gap, and make donors and acceptors shallower. A carrier spreads over the cell if its mean weight on the outer half of the atoms is over 60% of that on all. A charge that is only such a carrier isn't counted, and a method that doesn't hold a charge has no value for its levels. A defect that is positive at mid-gap acts as a donor, and one that is negative as an acceptor, while a neutral one may still be a deep trap. There two charges are given where a level lies within 0.1 eV, and a neutral defect's spread carrier counts as given up. The screening length is 2π times the in-plane polarisability. One-electron levels are Kohn–Sham eigenvalues above that method's valence band, aligned by the far atoms with no charge correction. They're among the ten bands on either side of the last filled one, less those that spread over the cell. Without spin or spin–orbit coupling each holds two electrons. HSE06's solid reservoirs have r²SCAN+rVV10's cells, which are scaled to its own minimum unless they hold layers, chains or molecules. In a limit that is rich in one of the host's elements, the monolayer sets the other's, and no further compound is considered. A method in which the monolayer is unstable against its elements has no such limits. Heights count from the bent sheet, and nearest atoms are in Å from the defect's middle, with z along the normal. Moments are Hirshfeld's. A small v is a vacancy.", "notes": ["Hf_W(+1) has another spin within 0.05 eV in HSE06, so its spin is undecided.", "Hf_W(0) has another spin within 0.05 eV in HSE06, so its spin is undecided.", "Hf_W(0) ended with other moments in r²SCAN+rVV10 with spin–orbit coupling than it started with.", "In HSE06 the level to the charge +2 lies well inside the valence band, and isn't listed."], "host_values": {"lattice_constants_Å": {"HSE06": [3.096], "r²SCAN+rVV10": [3.107], "rev-vdW-DF2": [3.11]}, "bonds_in_HSE06_Å": {"W–S": [2.39]}, "band_gap_eV": {"HSE06": 2.55, "screened hybrid": 3.12, "r²SCAN+rVV10": 2.11, "rev-vdW-DF2": 1.87, "r²SCAN+rVV10 with spin–orbit coupling": 1.76}, "valence_band_from_the_vacuum_eV": {"HSE06": -6.03, "screened hybrid": -6.36, "r²SCAN+rVV10": -5.87, "rev-vdW-DF2": -5.84, "r²SCAN+rVV10 with spin–orbit coupling": -5.65}, "static_screening_length_in_r²SCAN+rVV10_Å": 36.9, "formation_energy_eV_per_formula_unit": {"HSE06": -2.7, "r²SCAN+rVV10": -2.5, "rev-vdW-DF2": -2.45}}, "formation_energy_when_neutral_eV": {"from hcp Hf and bcc W": {"HSE06": 0.27, "r²SCAN+rVV10": -0.06, "rev-vdW-DF2": 0.15}, "on the two limits": "They are lower bounds, since a guest's own compounds with the host's elements may form first, which can raise them by several eV.", "W-rich, with Hf from hcp Hf": {"HSE06": 0.27, "r²SCAN+rVV10": -0.06, "rev-vdW-DF2": 0.15}, "S-rich, with Hf from hcp Hf": {"HSE06": -2.43, "r²SCAN+rVV10": -2.57, "rev-vdW-DF2": -2.3}}, "charge_with_the_Fermi_level_at_mid_gap": {"HSE06": "-1", "screened hybrid": "-1", "r²SCAN+rVV10": "-1", "rev-vdW-DF2": "-1"}, "charges_stable_within_the_gap": {"HSE06": [0, -1, -2], "screened hybrid": [1, 0, -1, -2]}, "charge_transition_levels": [{"transition": "(+1/0)", "caution": "Some of these results are doubtful; see the notes after them.", "from_the_vacuum_eV": {"HSE06": -6.14, "screened hybrid": -6.14, "r²SCAN+rVV10": -6.06, "rev-vdW-DF2": -6.07}, "above_the_valence_band_eV": {"HSE06": -0.1, "screened hybrid": 0.22, "r²SCAN+rVV10": -0.19, "rev-vdW-DF2": -0.23}, "below_the_conduction_band_eV": {"HSE06": 2.66, "screened hybrid": 2.9, "r²SCAN+rVV10": 2.3, "rev-vdW-DF2": 2.1}, "notes_on_the_results": {"caution": ["The defect overlaps its images, so this value depends on the cell's size. In r²SCAN+rVV10 it moves by -0.14 eV from Γ to the zone's boundary."]}}, {"transition": "(0/-1)", "from_the_vacuum_eV": {"HSE06": -5.23, "screened hybrid": -5.23, "r²SCAN+rVV10": -5.19, "rev-vdW-DF2": -5.23, "r²SCAN+rVV10 with spin–orbit coupling": -5.11}, "above_the_valence_band_eV": {"HSE06": 0.8, "screened hybrid": 1.12, "r²SCAN+rVV10": 0.68, "rev-vdW-DF2": 0.61, "r²SCAN+rVV10 with spin–orbit coupling": 0.54}, "below_the_conduction_band_eV": {"HSE06": 1.75, "screened hybrid": 2.0, "r²SCAN+rVV10": 1.43, "rev-vdW-DF2": 1.26, "r²SCAN+rVV10 with spin–orbit coupling": 1.22}}, {"transition": "(-1/-2)", "from_the_vacuum_eV": {"HSE06": -4.25, "screened hybrid": -4.26, "r²SCAN+rVV10": -4.23, "rev-vdW-DF2": -4.3, "r²SCAN+rVV10 with spin–orbit coupling": -4.19}, "above_the_valence_band_eV": {"HSE06": 1.78, "screened hybrid": 2.1, "r²SCAN+rVV10": 1.64, "rev-vdW-DF2": 1.54, "r²SCAN+rVV10 with spin–orbit coupling": 1.46}, "below_the_conduction_band_eV": {"HSE06": 0.77, "screened hybrid": 1.02, "r²SCAN+rVV10": 0.47, "rev-vdW-DF2": 0.33, "r²SCAN+rVV10 with spin–orbit coupling": 0.3}}], "agreement_of_the_methods": "HSE06, r²SCAN+rVV10 and rev-vdW-DF2 disagree on the sign of the formation energy from the elements, and span 0.33 eV, or 122% of the largest. HSE06, screened hybrid, r²SCAN+rVV10 and rev-vdW-DF2 agree on its charge at mid-gap. From the vacuum, the 4 functionals' (+1/0) levels span 0.08 eV, or 3% of HSE06's gap. From the vacuum, the 4 functionals' (0/-1) levels span 0.04 eV, or 2% of HSE06's gap. From the vacuum, the 4 functionals' (-1/-2) levels span 0.07 eV, or 3% of HSE06's gap.", "states": [{"charge": 1, "method": "HSE06", "net_spin_μB": 3, "structure": "One Hf lies on a site of W, with 6 S at 2.48 Å and 6 W at 3.18 Å.", "largest_moments_μB": ["Hf 0.31", "W 0.25", "W 0.25", "W 0.25", "W 0.25", "W 0.25", "W 0.25"], "Bader_charges_e": ["Hf +1.97"], "one_electron_levels_in_the_gap_eV": {"HSE06": ["2.32: up, empty, 56% on W, 43% on S", "0.48 (×2): down, empty, 60% on W, 32% on S, 8% on Hf", "0.68: down, empty, 48% on W, 40% on S, 12% on Hf"]}, "charge_correction_eV": 0.76, "nearest_atoms": ["Hf 0.00 0.00 0.00", "S -1.64 -0.95 -1.60", "S 0.00 1.90 1.60", "S 0.00 1.90 -1.60", "S 1.64 -0.95 1.60", "S 1.64 -0.95 -1.60", "S -1.64 -0.95 1.60", "W -3.17 -0.03 0.00", "W -1.61 -2.74 0.00", "W -1.56 2.76 0.00", "W 1.61 -2.74 0.00", "W 3.17 -0.03 0.00", "W 1.56 2.76 0.00"], "next_states_found": [{"higher_by_eV": {"HSE06": 0.03}, "net_spin_μB": 1, "structure": "One Hf lies on a site of W, with 6 S at 2.48 Å and 6 W at 3.18 Å."}]}, {"charge": 0, "method": "HSE06", "net_spin_μB": 2, "structure": "One Hf lies on a site of W, with 6 S at 2.47 (×4) and 2.50 (×2) Å and 6 W at 3.10 (×2), 3.17 (×2) and 3.21 (×2) Å.", "largest_moments_μB": ["W 0.26", "W 0.26", "W 0.24", "W 0.24", "Hf 0.22", "S 0.05", "S 0.05"], "Bader_charges_e": ["Hf +1.95"], "one_electron_levels_in_the_gap_eV": {"HSE06": ["0.62: down, empty, 58% on W, 34% on S, 8% on Hf", "0.74: down, empty, 49% on W, 39% on S, 11% on Hf"], "r²SCAN+rVV10 with spin–orbit coupling": ["0.04 (×2): filled", "0.22 (×2): empty"]}, "nearest_atoms": ["Hf 0.00 0.00 0.00", "S -1.67 -0.96 1.58", "S 1.60 -0.97 1.60", "S 1.60 -0.97 -1.61", "S -0.04 1.87 1.60", "S -0.04 1.87 -1.61", "S -1.67 -0.96 -1.59", "W 3.10 -0.01 0.00", "W 1.54 2.69 0.00", "W -1.58 2.74 0.00", "W 1.58 -2.74 0.00", "W -3.21 -0.05 0.00", "W -1.65 -2.75 0.00"], "next_states_found": [{"higher_by_eV": {"HSE06": 0.02}, "net_spin_μB": 0, "structure": "One Hf lies on a site of W, with 6 S at 2.47 (×4) and 2.50 (×2) Å and 6 W at 3.10 (×2), 3.17 (×2) and 3.21 (×2) Å. Its moments are opposed (a broken-symmetry state), so this isn't a true gap between multiplets."}]}, {"charge": -1, "method": "HSE06", "net_spin_μB": 1, "structure": "One Hf lies 0.05 Å sideways from a site of W, with 6 S at 2.45 (×2) and 2.49 (×4) Å and 6 W at 3.09 (×2), 3.14 (×2) and 3.21 (×2) Å.", "largest_moments_μB": ["W 0.25", "W 0.25", "Hf 0.11"], "Bader_charges_e": ["Hf +1.93"], "one_electron_levels_in_the_gap_eV": {"HSE06": ["0.11: up, filled, 52% on W, 40% on S, 8% on Hf", "0.20 (×2): up, filled, 62% on W, 33% on S, 6% on Hf", "0.23 (×2): down, filled, 60% on W, 34% on S, 6% on Hf", "0.87: down, empty, 52% on W, 39% on S, 10% on Hf"], "r²SCAN+rVV10 with spin–orbit coupling": ["0.06: filled", "0.18 (×2): filled", "0.36: empty"]}, "charge_correction_eV": 0.83, "nearest_atoms": ["Hf 0.00 0.00 0.00", "S 1.59 -0.92 1.63", "S 1.59 -0.92 -1.63", "S -0.05 1.91 1.60", "S -1.68 -0.91 1.60", "S -0.05 1.91 -1.60", "S -1.68 -0.91 -1.60", "W 1.52 -2.69 0.00", "W 3.09 0.03 0.00", "W -1.61 -2.69 0.00", "W 1.53 2.74 0.00", "W -3.21 -0.02 0.00", "W -1.59 2.79 0.00"]}, {"charge": -2, "method": "HSE06", "net_spin_μB": 0, "structure": "One Hf lies on a site of W, with 6 S at 2.47 Å and 6 W at 3.13 Å.", "Bader_charges_e": ["Hf +1.91"], "one_electron_levels_in_the_gap_eV": {"HSE06": ["0.37 (×2): filled, 60% on W, 34% on S, 6% on Hf", "0.41: filled, 47% on W, 41% on S, 12% on Hf"], "r²SCAN+rVV10 with spin–orbit coupling": ["0.04 (×2): filled", "0.26 (×2): filled", "0.33 (×2): filled"]}, "charge_correction_eV": 3.31, "nearest_atoms": ["Hf 0.00 0.00 0.00", "S 0.00 1.87 1.62", "S 0.00 1.87 -1.62", "S -1.62 -0.94 1.62", "S -1.62 -0.94 -1.62", "S 1.62 -0.94 1.62", "S 1.62 -0.94 -1.62", "W -1.56 2.72 0.00", "W 1.57 -2.71 0.00", "W 1.56 2.72 0.00", "W -3.13 -0.01 0.00", "W -1.57 -2.71 0.00", "W 3.13 -0.01 0.00"]}], "run_times": ["r²SCAN+rVV10 single point in our DFT code (48 atoms): 15 s on 4 vCPUs (AMD EPYC).", "r²SCAN+rVV10 rough relaxations of the search, up to eight in turn, in our DFT code, 15 runs (48 atoms): 52 to 1,094 s each on 4 vCPUs (AMD EPYC 9755).", "relaxations with a learned potential, and not DFT (48 atoms): 6 s on one shared H100.", "r²SCAN+rVV10 single point in our DFT code, 7 runs (108 atoms): 39 to 130 s each on 16 vCPUs (AMD EPYC 9755, AMD EPYC 9845, Intel Xeon).", "r²SCAN+rVV10 relaxation in our DFT code, 8 runs (108 atoms): 53 to 177 s each on 16 vCPUs (AMD EPYC 9755, Intel Xeon 6975P-C).", "HSE06 single point in our DFT code (108 atoms): 9 s on one H200.", "HSE06 relaxation in our DFT code, 9 runs (108 atoms): 13 to 35 s each on one H100.", "HSE06 search for a lower electronic state in our DFT code, 5 runs (108 atoms): 28 to 38 s each on one H100.", "r²SCAN+rVV10 search for a lower electronic state in our DFT code, 5 runs (108 atoms): 305 to 1,352 s each on 16 vCPUs (AMD EPYC 9755, Intel Xeon 6975P-C).", "screened hybrid single point in our DFT code (108 atoms): 482 s on 16 vCPUs (AMD EPYC).", "screened hybrid single point with a search for a lower electronic state in our DFT code, 5 runs (108 atoms): 32 to 95 s each on one H100.", "rev-vdW-DF2 single point in our DFT code (108 atoms): 51 s on 16 vCPUs (AMD EPYC 9755).", "rev-vdW-DF2 relaxation with a search for a lower electronic state in our DFT code, 5 runs (108 atoms): 88 to 273 s each on 16 vCPUs (AMD EPYC 9755, Intel Xeon 6975P-C, Intel Xeon Platinum 8488C).", "r²SCAN+rVV10 spin–orbit single point in our DFT code (108 atoms): 10 s on one H100.", "r²SCAN+rVV10 spin–orbit single point with a search for a lower electronic state in our DFT code, 5 runs (108 atoms): 16 to 72 s each on one H100."]}